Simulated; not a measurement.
{"molecule": "W(NtBu)2", "what": "How bis(tert-butylimido)tungsten ionises, takes up an electron and breaks into ions, in the gas", "formula": "C8H18N2W", "ligands": {"NtBu": "tert-butylimido"}, "about": "Each species is calculated as one molecule in vacuum, in its lowest form found. Molecules are chosen to fill series, and some have never been made.", "series": ["The ions of WX2 (X doubly bound), in the gas", "The ions of W(NtBu)2(NMe2)ₙ, in the gas", "Ions by the loss of X from WX2 (X doubly bound), in the gas", "Ions by the loss of NtBu from W(NtBu)2(NMe2)ₙ, in the gas"], "method": {"program": "PySCF 2.15.1, with density fitting. Our own code converges most of its orbitals, by direct minimisation, moves the atoms, and does some of its sums in a faster order.", "structures": "Relaxed in ωB97X-D3(BJ) and def2-TZVP (def2-SVP on C and H past 12 atoms), with core potentials beyond Kr, and with diffuse s and p functions for an anion. Differences of its forces gave the harmonic vibrations. Hirshfeld's charges and spins rest on spherical, spin-restricted Hartree–Fock atoms in their ground configurations, with fractional fillings.", "search": "A neutral's shapes, conformers and spins were searched with the learned potential OrbMol-v2, and then with DFT. Each ion was relaxed in its likely spins, first in def2-SVP, from the neutral's structure, from forms that the potential proposed and, with up to 8 atoms, from stretched and bent ones. It's the lowest form that any start reached, even if its bonds changed. Other isomers weren't searched for, and may lie lower.", "energies": "Differences of single points on those structures, with all electrons and scalar relativity (X2C), in x2c-TZVPPall with diffuse s, p and d functions (on H, x2c-TZVPall with a diffuse s). Each electronic state is the lowest found in ωB97X-D3(BJ), and the other methods start from it. Open shells are unrestricted, and so is a singlet where that was found to lower it. The main method is ωB97M-V, whose VV10 term is added after convergence, and B2GP-PLYP is a double hybrid. Each species has the spin that is lowest in ωB97M-V, unless all three other functionals put another lower. PBE0, and r²SCAN more so, tend to spread a hole or an extra electron too widely, which makes such ions too stable. An anion counts only if it holds its electron, in ωB97M-V and at its own structure, since the energy of one that doesn't depends on the basis.", "shared_terms": "Every method's value includes the same spin–orbit shift, from two-component X2C with Boettger's screening, in a split-valence basis, with 30% exact and 70% non-collinear Slater exchange, whose spin part is scaled where a transition metal's spin would otherwise change. In tests that scaling itself lowered a state by up to 0.14 eV (2% of an ionisation energy), and which states had it isn't recorded. The shift can also miss much of a degenerate level's lowering, which matters most in small radicals of heavy metals. Adiabatic values and thresholds are for 0 K, with the same unscaled zero-point energies. Vertical ones have none. An affinity is positive where the anion lies below the neutral.", "neutrals_whose_search_was_refined_in_PBE0-D3(BJ)_in_dft": ["W(NtBu)2"]}, "checks_against_measurements": ["On 24 measured vertical ionisation energies of transition metals' compounds (d⁰ and d¹⁰ halides and oxides, metallocenes and two carbonyls), ωB97M-V is off by a mean of 0.22 eV (2.3%), which passes the limit of 5% that was set beforehand, as do its trends. It had no case like this one, so this counts as unchecked.", "On 23 measured adiabatic ionisation energies of transition metals' compounds (small oxides, carbonyls, Cp compounds and three monofluorides), ωB97M-V is off by a mean of 0.22 eV (2.9%), which passes the limit of 5% that was set beforehand, as do its trends. It had no case like this one, so this counts as unchecked.", "On 36 measured adiabatic electron affinities of transition metals' compounds (mostly oxides and carbonyls, with only two halides), ωB97M-V is off by a mean of 0.20 eV (9.8%), which passes the limit of 12% that was set beforehand, as do its trends. It had no case like this one, so this counts as unchecked.", "On 14 measured vertical detachment energies (two thirds of them of metal halides' closed-shell anions), ωB97M-V is off by a mean of 0.13 eV (2.7%), but that is too few to judge. It gave no value for 1 more. Its mean signed error is -2.0%, and its largest is 0.22 eV. Its differences between related molecules are 17% off, and 5 of the 5 that are clearly not zero have the right sign. The other methods' mean errors are PBE0-D3(BJ) 11.1% on 14, r²SCAN-D4 15.0% on 14, B2GP-PLYP-D3(BJ) 5.4% on 14, CCSD(T) 1.2% on 14.", "On 16 measured thresholds of dissociative ionisation (of halomethanes, three hydrides and three carbonyls), ωB97M-V is off by a mean of 0.25 eV (2.1%), which passes the limit of 3% that was set beforehand, as do its trends. It had no case like this one, so this counts as unchecked.", "Vertical affinities and the other thresholds have no check of their own."], "check_of_the_search": "120 of these molecules, of up to 25 atoms, were drawn at random and calculated again from other starts, with twice the search. Of 63 main-group ones, 59 kept their ionisation energies and adiabatic affinity within 0.05 eV (about 0.5% of an ionisation energy), and in 1 a value changed by over 0.2 eV or only one search found the ion. Of 57 with a transition metal, 54 kept their ionisation energies and adiabatic affinity within 0.05 eV (about 0.5% of an ionisation energy), and in none a value changed by over 0.2 eV or only one search found the ion.", "check_in_a_second_code": "Psi4 1.11 repeated ωB97M-V's single points for 56 small molecules drawn at random, from its own first guess and with no search for the electronic state. Of 99 adiabatic ionisation energies and affinities, 88 agree within 0.02 eV (about 0.2% of an ionisation energy, or 1% of an affinity), and 9 differ by over 0.1 eV. In 8 of those Psi4's total energies are the higher, as they would be if it stopped in a higher state. The median difference is 0.3 meV. ", "doubts": ["Some of these results are doubtful; see the notes after them."], "ionisation": {"vertical_ionisation_energy": {"eV": {"ωB97M-V": 6.77, "PBE0-D3(BJ)": 6.51, "r²SCAN-D4": 6.46, "B2GP-PLYP-D3(BJ)": 6.7}, "agreement": "They agree on its sign, and span 0.31 eV (5% of ωB97M-V's).", "of_which_eV": {"spin–orbit": 0.04}}, "adiabatic_ionisation_energy": {"eV": {"ωB97M-V": 6.71, "PBE0-D3(BJ)": 6.46, "r²SCAN-D4": 6.43, "B2GP-PLYP-D3(BJ)": 6.57}, "agreement": "They agree on its sign, and span 0.28 eV (4% of ωB97M-V's).", "of_which_eV": {"zero-point": 0.01, "spin–orbit": 0.04}}, "the_ion's_relaxation_from_the_neutral's_structure_in_ωB97M-V_eV": -0.06, "the_orbital_that_is_emptied_in_ωB97M-V": {"percent_on": {"W 6s": 48, "W 5d": 45}, "rms_radius_Å": 1.6, "note": "One of the two states is a broken-symmetry singlet, which can make this orbital too local.", "without_that_electron_it_is_a": "doublet"}}, "attachment": {"vertical_electron_affinity": {"eV": {"ωB97M-V": 1.09, "PBE0-D3(BJ)": 1.0, "r²SCAN-D4": 1.04, "B2GP-PLYP-D3(BJ)": 0.93}, "agreement": "They agree on its sign, and span 0.16 eV (15% of ωB97M-V's).", "of_which_eV": {"spin–orbit": 0.2}}, "adiabatic_electron_affinity": {"eV": {"ωB97M-V": 1.32, "PBE0-D3(BJ)": 1.18, "r²SCAN-D4": 1.26, "B2GP-PLYP-D3(BJ)": 1.14}, "agreement": "They agree on its sign, and span 0.18 eV (14% of ωB97M-V's).", "of_which_eV": {"zero-point": 0.07, "spin–orbit": 0.18}}, "anion's_vertical_detachment_energy": {"eV": {"ωB97M-V": 1.56, "PBE0-D3(BJ)": 1.43, "r²SCAN-D4": 1.44, "B2GP-PLYP-D3(BJ)": 1.36}, "agreement": "They agree on its sign, and span 0.20 eV (13% of ωB97M-V's).", "of_which_eV": {"spin–orbit": 0.22}}, "the_ion's_relaxation_from_the_neutral's_structure_in_ωB97M-V_eV": -0.18, "the_extra_electron's_orbital_in_the_relaxed_anion_in_ωB97M-V": {"percent_on": {"W 5d": 67, "N 2p": 14, "W 6s": 9, "beyond the free atoms' filled and partly filled shells": 9}, "rms_radius_Å": 1.6, "note": "One of the two states is a broken-symmetry singlet, which can make this orbital too local.", "without_that_electron_it_is_a": "singlet"}}, "breaking": {"a_threshold_is": "The least energy that an electron has to bring, for two parts at rest in their lowest forms. An ion can appear later than that, since no barrier or rate of breaking is calculated, and attachment happens only at the molecule's resonances, which aren't calculated either. A negative threshold means that the step gives out energy. To break a bond into neutrals or an ion pair, an electron usually has to excite the molecule first, which can take several eV more than the energy given. Only the breaks that are listed were calculated, and another, such as one within a ligand or the loss of H2 or HX, may need less.", "breaks": [{"parts": [{"species": "W(NtBu)", "name": "(tert-butylimido)tungsten", "spins": {"W(NtBu)": "triplet", "W(NtBu)⁺": "quartet", "W(NtBu)⁻": "quartet"}, "in_ωB97M-V_eV": {"adiabatic ionisation energy": 6.73, "adiabatic electron affinity": 0.58}}, {"species": "NtBu", "name": "tert-butylnitrene", "spins": {"NtBu": "triplet", "NtBu⁺": "doublet", "NtBu⁻": "doublet"}, "in_ωB97M-V_eV": {"adiabatic ionisation energy, to NtBu⁺ (rearranged)": 6.0, "adiabatic electron affinity": 0.28}, "notes": ["NtBu⁺ has 1 stretched or broken C–C bond (2.60 Å) and 1 new C–N contact at a bonding distance (1.42 Å)."]}], "thresholds": [{"bond dissociation energy at 0 K": "W(NtBu)2 → W(NtBu) + NtBu", "eV": {"ωB97M-V": 5.2, "PBE0-D3(BJ)": 5.32, "r²SCAN-D4": 5.52, "B2GP-PLYP-D3(BJ)": 5.71}, "agreement": "They agree on its sign, and span 0.51 eV (10% of ωB97M-V's).", "of_which_eV": {"zero-point": -0.13, "spin–orbit": 0.07}}, {"dissociative ionisation": "e⁻ + W(NtBu)2 → W(NtBu)⁺ + NtBu + 2 e⁻", "eV": {"ωB97M-V": 11.93, "PBE0-D3(BJ)": 11.68, "r²SCAN-D4": 11.74, "B2GP-PLYP-D3(BJ)": 12.32}, "agreement": "They agree on its sign, and span 0.64 eV (5% of ωB97M-V's).", "of_which_eV": {"zero-point": -0.12, "spin–orbit": 0.11}, "dissociation_energy_of_W(NtBu)2⁺_into_these_in_ωB97M-V_eV": 5.22}, {"dissociative ionisation": "e⁻ + W(NtBu)2 → W(NtBu) + NtBu⁺ (rearranged) + 2 e⁻", "eV": {"ωB97M-V": 11.2, "PBE0-D3(BJ)": 11.24, "r²SCAN-D4": 11.42, "B2GP-PLYP-D3(BJ)": 11.72}, "agreement": "They agree on its sign, and span 0.52 eV (5% of ωB97M-V's).", "of_which_eV": {"zero-point": -0.13, "spin–orbit": 0.07}, "dissociation_energy_of_W(NtBu)2⁺_into_these_in_ωB97M-V_eV": 4.49}, {"dissociative attachment": "e⁻ + W(NtBu)2 → W(NtBu)⁻ + NtBu", "eV": {"ωB97M-V": 4.62, "PBE0-D3(BJ)": 4.72, "r²SCAN-D4": 4.8, "B2GP-PLYP-D3(BJ)": 5.26}, "agreement": "They agree on its sign, and span 0.64 eV (14% of ωB97M-V's).", "of_which_eV": {"zero-point": -0.17, "spin–orbit": -0.02}, "dissociation_energy_of_W(NtBu)2⁻_into_these_in_ωB97M-V_eV": 5.94}, {"dissociative attachment": "e⁻ + W(NtBu)2 → W(NtBu) + NtBu⁻", "eV": {"ωB97M-V": 4.92, "PBE0-D3(BJ)": 5.12, "r²SCAN-D4": 5.23, "B2GP-PLYP-D3(BJ)": 5.47}, "agreement": "They agree on its sign, and span 0.55 eV (11% of ωB97M-V's).", "of_which_eV": {"zero-point": -0.21, "spin–orbit": 0.07}, "dissociation_energy_of_W(NtBu)2⁻_into_these_in_ωB97M-V_eV": 6.24}, {"ion pair": "e⁻ + W(NtBu)2 → W(NtBu)⁻ + NtBu⁺ (rearranged) + e⁻", "eV": {"ωB97M-V": 10.62, "PBE0-D3(BJ)": 10.64, "r²SCAN-D4": 10.71, "B2GP-PLYP-D3(BJ)": 11.27}, "agreement": "They agree on its sign, and span 0.65 eV (6% of ωB97M-V's).", "of_which_eV": {"zero-point": -0.17, "spin–orbit": -0.02}}]}], "notes": ["In ωB97M-V the lowest dissociative ionisation here is e⁻ + W(NtBu)2 → W(NtBu) + NtBu⁺ (rearranged) + 2 e⁻, at 11.20 eV. It's the lowest in the other methods too.", "Of the thresholds given, the lowest whose ion keeps its own bonds is e⁻ + W(NtBu)2 → W(NtBu)⁺ + NtBu + 2 e⁻, at 11.93 eV.", "In ωB97M-V the lowest dissociative attachment here is e⁻ + W(NtBu)2 → W(NtBu)⁻ + NtBu, at 4.62 eV. It's the lowest in the other methods too."]}, "structures": [{"species": "W(NtBu)2", "spin": "singlet", "⟨S²⟩_in_ωB97M-V": 0.27, "spins_relaxed": ["singlet", "triplet"], "electronic_energies_of_other_low_spins_over_this_one_eV": {"triplet": {"ωB97M-V": 0.38, "PBE0-D3(BJ)": 0.28, "r²SCAN-D4": 0.25, "B2GP-PLYP-D3(BJ)": 0.41}}, "in_ωB97X-D3(BJ)": {"parts": [{"part": "W", "count": 1, "Hirshfeld_charge_e": 0.35, "Hirshfeld_spin": 0.0}, {"part": "NtBu", "count": 2, "distances_Å": {"W–N": 1.728}, "Hirshfeld_charge_e": -0.17, "Hirshfeld_spin": 0.0}], "angles_degrees": {"N–W–N": [113]}, "zero_point_energy_eV": 6.944, "atoms_Å": "W 0.000 0.000 0.000; C 0.606 -2.907 -2.281; C -0.118 -2.981 -0.931; C -1.496 -3.634 -1.107; C 0.715 -3.763 0.093; N -0.330 -1.642 -0.426; H 1.602 -2.457 -2.162; H 0.728 -3.914 -2.710; H 0.033 -2.289 -2.989; H -2.033 -3.661 -0.146; H -2.103 -3.062 -1.825; H -1.391 -4.665 -1.479; H 1.690 -3.280 0.248; H 0.193 -3.799 1.062; H 0.883 -4.795 -0.254; C 3.737 1.621 -0.274; C 2.985 0.404 -0.833; C 2.979 0.442 -2.367; C 3.625 -0.892 -0.321; N 1.618 0.483 -0.365; H 3.262 2.554 -0.614; H 4.785 1.616 -0.614; H 3.725 1.607 0.826; H 4.008 0.399 -2.758; H 2.506 1.369 -2.724; H 2.411 -0.408 -2.772; H 4.683 -0.945 -0.621; H 3.103 -1.769 -0.731; H 3.567 -0.940 0.777"}}, {"species": "W(NtBu)2⁺", "spin": "doublet", "⟨S²⟩_in_ωB97M-V": 0.77, "starts_relaxed": {"by the learned potential": 30, "by DFT": 2}, "in_ωB97X-D3(BJ)": {"parts": [{"part": "W", "count": 1, "Hirshfeld_charge_e": 0.89, "Hirshfeld_spin": 1.11}, {"part": "NtBu", "count": 2, "distances_Å": {"W–N": 1.713}, "Hirshfeld_charge_e": 0.06, "Hirshfeld_spin": -0.06}], "angles_degrees": {"N–W–N": [110]}, "zero_point_energy_eV": 6.959, "atoms_Å": "W 0.000 0.000 0.000; C 0.605 -2.887 -2.332; C -0.095 -2.975 -0.973; C -1.493 -3.594 -1.117; C 0.745 -3.750 0.051; N -0.285 -1.628 -0.451; H 1.612 -2.460 -2.233; H 0.702 -3.895 -2.762; H 0.024 -2.270 -3.034; H -2.010 -3.625 -0.146; H -2.105 -3.020 -1.828; H -1.402 -4.624 -1.493; H 1.733 -3.288 0.186; H 0.236 -3.790 1.026; H 0.890 -4.782 -0.302; C 3.711 1.587 -0.300; C 2.979 0.374 -0.892; C 2.925 0.460 -2.423; C 3.621 -0.934 -0.420; N 1.608 0.432 -0.402; H 3.229 2.526 -0.609; H 4.752 1.599 -0.657; H 3.725 1.539 0.799; H 3.948 0.439 -2.827; H 2.447 1.397 -2.746; H 2.367 -0.387 -2.848; H 4.676 -0.960 -0.732; H 3.115 -1.806 -0.857; H 3.586 -1.016 0.677"}}, {"species": "W(NtBu)2⁻", "spin": "doublet", "⟨S²⟩_in_ωB97M-V": 0.77, "spins_relaxed": ["doublet", "quartet"], "electronic_energies_of_other_low_spins_over_this_one_eV": {"quartet": {"ωB97M-V": 0.21, "PBE0-D3(BJ)": 0.09, "r²SCAN-D4": 0.18, "B2GP-PLYP-D3(BJ)": 0.36}}, "starts_relaxed": {"by the learned potential": 60, "by DFT": 6}, "in_ωB97X-D3(BJ)": {"parts": [{"part": "W", "count": 1, "Hirshfeld_charge_e": -0.05, "Hirshfeld_spin": 0.95}, {"part": "NtBu", "count": 2, "distances_Å": {"W–N": 1.774}, "Hirshfeld_charge_e": -0.48, "Hirshfeld_spin": 0.02}], "angles_degrees": {"N–W–N": [124]}, "zero_point_energy_eV": 6.871, "atoms_Å": "W 0.000 0.000 0.000; C 1.291 -2.326 -2.635; C 1.406 -2.575 -1.121; C 2.878 -2.453 -0.689; C 0.890 -3.988 -0.792; N 0.616 -1.612 -0.411; H 1.868 -3.068 -3.216; H 0.234 -2.373 -2.941; H 1.664 -1.318 -2.875; H 3.245 -1.437 -0.905; H 2.962 -2.614 0.397; H 3.519 -3.186 -1.212; H 1.477 -4.766 -1.312; H -0.167 -4.078 -1.091; H 0.950 -4.163 0.294; C 2.706 1.913 -1.737; C 1.219 2.310 -1.744; C 1.080 3.789 -1.341; C 0.640 2.105 -3.155; N 0.498 1.500 -0.807; H 3.299 2.537 -2.430; H 2.810 0.857 -2.031; H 3.114 2.018 -0.719; H 0.016 4.072 -1.324; H 1.616 4.453 -2.043; H 1.486 3.939 -0.327; H -0.429 2.372 -3.161; H 0.720 1.044 -3.438; H 1.169 2.719 -3.906"}}], "notes_on_the_results": {"doubts": ["In ωB97M-V, W(NtBu)2 is a mixture of spins (⟨S²⟩ is 0.27, against 0.00 for a pure singlet), and no energy is corrected for that.", "In the reference determinant of B2GP-PLYP-D3(BJ), W(NtBu)2⁺ is a mixture of spins (⟨S²⟩ is 0.99, against 0.75 for a pure doublet), which makes B2GP-PLYP-D3(BJ) less sure.", "In the reference determinant of B2GP-PLYP-D3(BJ), W(NtBu) is a mixture of spins (⟨S²⟩ is 2.31, against 2.00 for a pure triplet), which makes B2GP-PLYP-D3(BJ) less sure.", "In the reference determinant of B2GP-PLYP-D3(BJ), W(NtBu)2⁺ at the neutral's structure is a mixture of spins (⟨S²⟩ is 1.10, against 0.75 for a pure doublet), which makes B2GP-PLYP-D3(BJ) less sure.", "In ωB97M-V, W(NtBu)2 at the anion's structure is a mixture of spins (⟨S²⟩ is 0.50, against 0.00 for a pure singlet), and no energy is corrected for that."]}, "run_times": ["ωB97X-D3(BJ) relaxations of a neutral species, with its vibrations, and its single points in four functionals and with spin–orbit coupling, and its ions at that structure, its Hartree–Fock orbitals and its dipole in small fields, in PySCF (29 atoms): 4,399 s on 16 vCPUs (AMD EPYC).", "search over the ions' shapes, conformers and spins, with the learned potential OrbMol-v2, 3 runs (14 to 29 atoms): 76 to 317 s each on 4 vCPUs (AMD EPYC).", "ωB97X-D3(BJ) relaxations of a cation, with its vibrations, and its single points in four functionals and with spin–orbit coupling, in PySCF (29 atoms): 3,085 s on 16 vCPUs (AMD EPYC).", "ωB97X-D3(BJ) relaxations of an anion, with its vibrations, and its single points in four functionals and with spin–orbit coupling, in PySCF (29 atoms): 4,628 s on 16 vCPUs (AMD EPYC).", "search over shapes, conformers and spins, with the learned potential OrbMol-v2, 2 runs (14 to 15 atoms): 24 to 37 s each on 4 vCPUs (AMD EPYC).", "ωB97X-D3(BJ) relaxations of a neutral species, with its vibrations, and its single points in four functionals and with spin–orbit coupling, and its ions at that structure, its Hartree–Fock orbitals and its dipole in small fields, in PySCF (15 atoms): 1,239 s on 8 vCPUs (AMD EPYC).", "ωB97X-D3(BJ) relaxations of a cation, with its vibrations, and its single points in four functionals and with spin–orbit coupling, in PySCF (15 atoms): 850 s on 8 vCPUs (AMD EPYC).", "ωB97X-D3(BJ) relaxations of an anion, with its vibrations, and its single points in four functionals and with spin–orbit coupling, in PySCF (15 atoms): 2,000 s on 8 vCPUs (AMD EPYC).", "ωB97X-D3(BJ) relaxations of a neutral species, with its vibrations, and its single points in four functionals and with spin–orbit coupling, and its ions at that structure, its Hartree–Fock orbitals and its dipole in small fields, in PySCF (14 atoms): 732 s on 4 vCPUs (AMD EPYC).", "ωB97X-D3(BJ) relaxations of a cation, with its vibrations, and its single points in four functionals and with spin–orbit coupling, in PySCF (14 atoms): 588 s on 4 vCPUs (AMD EPYC).", "ωB97X-D3(BJ) relaxations of an anion, with its vibrations, and its single points in four functionals and with spin–orbit coupling, in PySCF (14 atoms): 656 s on 4 vCPUs (AMD EPYC).", "a repeat of two charges' ωB97M-V single points, for the orbital between them, in PySCF, 3 runs (29 atoms): 348 to 570 s each on 16 vCPUs (AMD EPYC)."]}